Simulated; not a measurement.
{"formula": "ZrC", "space_group": "Fm-3m", "property": "core-level binding energy in X-ray photoemission", "of": {"line": "C 1s"}, "method": {"name": "HSE06 without the valence electrons' spin–orbit coupling, with a core electron lifted to the Fermi level on one atom in a supercell of 32 atoms, and the valence electrons relaxed (ΔSCF)", "program": "dft", "known_error": "In our tests without moments, this calculation in HSE06 missed 25 measured lines of B to Ti by 0.45 eV on average, mostly on the low side."}, "notes": ["The energies are the calculation's own, with no measured line to set their scale. In the supercell, the DFT code's search for a lower state of the electrons was off. Satellites, vibrations and surfaces are left out."], "structure": {"cell": {"a": 4.711}, "sites": [["Zr", "4a", 0, 0, 0], ["C", "4b", 0.5, 0.5, 0.5]], "relaxed_in": "r²SCAN", "starting_structure": "a measured one from the Crystallography Open Database"}, "values": {"binding_energy_from_the_fermi_level_eV": 281.02, "counted_from": "the Fermi level"}, "ground_state": {"method": "r²SCAN", "program": "dft", "energy_above_hull_meV_per_atom": 0, "magnetic_order": "none"}, "notes_on_the_results": {"notes": ["The same calculation in plain r²SCAN gives 281.39 eV. Part of that difference is the core's own, and alike in all of the element's crystals."]}, "run_times": {"this_property": ["HSE06 single point (2 atoms, 1,024 k-points): 15 s on 16 vCPUs (AMD EPYC).", "HSE06 ΔSCF core-level binding energy from a ground state and a spin-polarised core-hole run (32 atoms, 4×4×4 k-mesh): 4.7 min on 16 vCPUs (AMD EPYC).", "r²SCAN single point (2 atoms, 1,024 k-points): 4 s on 4 vCPUs (AMD EPYC).", "r²SCAN ΔSCF core-level binding energy from a ground state and a spin-polarised core-hole run (32 atoms, 4×4×4 k-mesh): 20 s on 16 vCPUs (AMD EPYC).", "Together these used 85 vCPU-minutes."]}}